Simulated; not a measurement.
{"formula": "ScZr2Sn2", "space_group": "P4/mbm", "property": "Bader charges", "method": {"name": "r²SCAN, with Bader's analysis of the density", "program": "our DFT code", "known_error": "In our tests on over 100 crystals, our DFT code's and VASP's mean charges of an element differed by 0.01 e in the median, and by about 0.3 e at most, in perchlorates, where our DFT code's match a calculation with all the electrons."}, "notes": ["A Bader charge is not an oxidation state: in a salt it's usually smaller, and in an alloy it also counts how the atoms share the space.", "Our own script averages the atoms' charges, and gives any maximum of the density on a bond between two like atoms of a non-metal or metalloid to those atoms.", "Electrons between the atoms, as in an electride, count as an atom's unless the density has a maximum there.", "The values leave out spin–orbit coupling."], "caution": "The crystal's structure or ground state is in some doubt; see the notes after the results.", "structure": {"cell": {"a": 7.647, "c": 3.955}, "sites": [["Sc", "2a", 0, 0, 0], ["Zr", "4h", 0.1625, 0.6625, 0.5], ["Sn", "4g", 0.3615, 0.8615, 0]], "relaxed_in": "r²SCAN", "starting_structure": "a calculated one from the Alexandria database"}, "values": {"mean_charges_e": {"Sc": 1.36, "Zr": 1.03, "Sn": -1.71}, "mean_basin_volumes_Å3": {"Sc": 13.9, "Zr": 19.6, "Sn": 31.3}}, "ground_state": {"method": "r²SCAN", "program": "our DFT code", "energy_above_hull_meV_per_atom": 92, "magnetic_order": "antiferromagnetic", "kind_of_order_is_decided_in_this_method": false}, "notes_on_the_results": {"notes": ["The remaining notes are on the crystal's structure and ground state.", "The magnetic order is undecided, since the lowest states are too close to rank with confidence. DFT often gives a metal weak moments that the real one lacks, so this one's may not be real."]}, "run_times": {"this_property": ["Our DFT code, r²SCAN single point with Bader charges (10 atoms, 400 k-points, spin-polarised): 60 s on 16 vCPUs (Intel Xeon)."]}}